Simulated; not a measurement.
{"formula": "Ca3AgAu2", "space_group": "P4/mmm", "property": "electric field gradients and quadrupole couplings", "method": {"name": "r²SCAN", "program": "dft", "known_error": "In our tests on 74 crystals, 83 quadrupole couplings of various elements lay typically 10% from the measured ones, and within 25% four times in five, though small ones can be far off."}, "notes": ["Spin–orbit coupling is left out, which can move the gradients at and beside Au. In our tests it moved some heavy elements' by next to nothing, and Bi's in Bi₂Se₃ by over half."], "caution": "Some of these results are doubtful; see the notes after them.", "values": {"sites": null}, "structure": {"cell": {"a": 3.633, "c": 10.888}, "sites": [["Ca", "1a", 0, 0, 0], ["Ca", "2g", 0, 0, 0.3251], ["Ag", "1d", 0.5, 0.5, 0.5], ["Au", "2h", 0.5, 0.5, 0.1661]], "relaxed_in": "r²SCAN", "starting_structure": "a calculated one from the Alexandria database"}, "ground_state": {"method": "r²SCAN", "program": "dft", "energy_above_hull_meV_per_atom": 35, "magnetic_order": "none"}, "notes_on_the_results": {"notes": ["The gradients are for atoms at rest. Vzz is the tensor's principal value of largest size, in 10²¹ V/m², and η its asymmetry. C_Q is the size of eQVzz/h, for ¹⁹⁷Au, which has spin 3/2 and Q = +547 mb (Stone, IAEA, INDC(NDS)-0833, 2021). A site's number counts its element's sites in the structure's order. None is given as a value, since a gradient at Au didn't settle.", "The gradient at Au didn't settle, since its Vzz of about −0.08 changes by 0.30 on a coarser mesh of k-points.", "Vzz at other sites: Ca1 +0.17, Ca2 under 0.005 in size, Ag −0.01. Vzz at Ca and Ag is unsure, since it changes much with the k-points.", "At another element's site that isn't called unsure, a coarser mesh of k-points may change the gradient by up to a quarter, or by 0.04 × 10²¹ V/m² where it is small."]}, "run_times": {"this_property": ["r²SCAN single point with electric field gradients (6 atoms, 2,890 k-points, 800 eV cutoff): 13 s on 16 vCPUs (AMD EPYC).", "r²SCAN single point with electric field gradients (6 atoms, 1,296 k-points, 800 eV cutoff): 75 s on 4 vCPUs (Intel Xeon).", "Together these used 8.5 vCPU-minutes."]}}